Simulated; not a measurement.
{"formula": "Mn2Co21B6", "space_group": "Fm-3m", "property": "core-level shift in X-ray photoemission", "of": {"line": "B 1s", "reference": "ZrB₂, in space group 191"}, "method": {"name": "r²SCAN without spin–orbit coupling, with a core electron lifted to the Fermi level on one atom in a supercell of 116 atoms, and the valence electrons relaxed (ΔSCF). Our own script subtracts the reference crystal's result", "program": "VASP 6.6.1", "known_error": "Our only tests on magnets were ten lines of Fe, Co, Ni, NiO, Co₃Sn₂S₂, CuBi₂O₄ and VN (to which r²SCAN gives moments), of which divalent Cu's lay 1.5 eV below the measured one, and the others from 0.7 below to 0.4 above, while in ionic oxides without moments most lines were about 1 eV too high."}, "notes": ["The spins were started in the crystal's ferromagnetic order. The reference, ZrB₂, is calculated with no moments allowed, so any shift includes what the moments themselves do.", "A positive shift is a higher binding energy than the reference's. The initial-state part is from the level's depth in the ground state, and the screening part is positive where the hole is screened less well than in the reference. Satellites, vibrations and surfaces are left out.", "The level's depth is from the crystal's own cell, and the screening part from two runs of the supercell with the same settings, with the hole and without. There the hole's atom is a species of its own, and the others may have softer PAW files.", "The reference was calculated at its measured structure.", "The remaining notes are on the crystal's structure and ground state.", "r²SCAN puts the magnetic metals Cr, Fe and Co too low in energy beside many of their compounds, so one that has been made can seem unstable, most of all where that element is among its competing phases.", "r²SCAN can give a metal moments that are too large, or that the real one lacks, and can choose the wrong order."], "values": {"binding_energy_from_the_fermi_level_eV": 187.3, "binding_energy_shift_eV": -0.6, "initial_state_part_eV": -0.25, "screening_part_eV": -0.35, "counted_from": "the Fermi level", "reference_counted_from": "the Fermi level"}, "structure": {"cell": {"a": 10.414}, "sites": [["Mn", "8c", 0.25, 0.25, 0.25], ["Co", "4a", 0, 0, 0], ["Co", "32f", 0.3832, 0.3832, 0.3832], ["Co", "48h", 0, 0.1716, 0.1716], ["B", "24e", 0.2727, 0, 0]], "relaxed_in": "r²SCAN", "starting_structure": "a calculated one from the Materials Project"}, "ground_state": {"method": "r²SCAN", "program": "our DFT code", "energy_above_hull_meV_per_atom": 44, "magnetic_order": "ferromagnetic"}, "run_times": {"this_property": ["VASP, r²SCAN ground state with its core levels, 2 runs: 29 s (3 atoms, 8,379 k-points) and 31 min (29 atoms, 7×7×7 k-mesh, spin-polarised) on 16 vCPUs (AMD EPYC).", "VASP, r²SCAN ΔSCF core-level binding energy from a ground state and a core-hole run, 2 runs: 12 min (81 atoms, 48 k-points) and 74 min (116 atoms, 3×3×3 k-mesh, spin-polarised) on 16 vCPUs (AMD EPYC).", "Together these used 31 vCPU-hours.", "Its runs, timed or not, include those on its reference."]}}